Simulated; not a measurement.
{"formula": "ScVSb", "space_group": "Pnma", "property": "relaxed structure and formation energy", "method": {"name": "r²SCAN", "program": "dft", "known_error": "On magnetic metals in our tests, it missed measured formation enthalpies by 0.08 eV per atom and volumes by 2% on average. Its competing phases and elements may have used any of our builds. Put on one zero, their energies agreed within 0.13 meV per atom in nine of ten, but about one magnetic run in fifty ended in another state."}, "notes": ["A learned potential took the relaxation's first steps, and DFT finished it. No distortion of lower symmetry was looked for, except any that an order of spins or orbitals brings, so the crystal may be unstable against one.", "The values with spin–orbit coupling rest on a further run, with no atom moved and the spins started along c. All the others leave it out.", "The hull is built from a list of measured and predicted phases of these elements, in the same method. Most of those were relaxed by a learned potential and then loosely by DFT, which in a few left the potential's cell as it was.", "In our tests the cohesive energies of 22 transition metals missed by 0.4 eV per atom on average, and a compound carries its elements' errors in proportion.", "The states at the Fermi level are averaged over about 0.1 eV.", "Our list of phases has no other structure of this formula, so none was compared.", "r²SCAN's large moments on V made several metals' volumes over 5% too large in our tests."], "caution": "Some of these results are doubtful; see the notes after them.", "values": {"formation_energy_eV_per_atom": -0.643, "energy_above_hull_meV_per_atom": 104, "cohesive_energy_eV_per_atom": 4.39, "band_gap_eV": 0.0, "states_at_fermi_level_per_eV_per_atom": 0.5, "unenhanced_sommerfeld_coefficient_mJ_per_K2_per_mol_of_atoms": 1.18, "density_g_per_cm3": 5.93, "volume_Å3_per_atom": 20.31, "magnetic_order": "antiferromagnetic", "kind_of_order_is_decided_in_this_method": true, "net_moment_μB_per_formula_unit": 0.0, "formation_energy_with_spin_orbit_eV_per_atom": -0.641, "band_gap_with_spin_orbit_eV": 0.0, "states_at_fermi_level_with_spin_orbit_per_eV_per_atom": 0.5, "dimensions_of_bonding": 3, "is_polar": false, "nearest_neighbours_Å": {"V–V": 2.68, "V–Sb": 2.77, "Sc–Sb": 2.92}, "neighbours": {"Sc": "5 Sb (1 at 2.92, 2 at 2.95 and 2 at 2.97 Å), 6 V at 3.07 to 3.57 Å and 2 Sc at 3.59 Å", "V": "2 V at 2.68 Å, 4 Sb (1 at 2.77, 2 at 2.78 and 1 at 2.79 Å) and 6 Sc at 3.07 to 3.57 Å [distorted cuboctahedron]", "Sb": "4 V (1 at 2.77, 2 at 2.78 and 1 at 2.79 Å) and 5 Sc (1 at 2.92, 2 at 2.95 and 2 at 2.97 Å)"}, "shortest_distances_of_other_pairs_Å": {"Sb–Sb": 3.93}, "lowest_mixture_of_other_formulas": [{"formula": "ScSb", "space_group": "Fm-3m", "share_of_atoms": 0.667, "formation_energy_eV_per_atom": -1.121, "structure_is_from": "the Materials Project"}, {"formula": "V", "share_of_atoms": 0.333}], "energy_above_that_mixture_meV_per_atom": 104}, "structure": {"cell": {"a": 7.047, "b": 4.171, "c": 8.294}, "sites": [["Sc", "4c", 0.055, 0.25, 0.1702], ["V", "4c", 0.1115, 0.25, 0.5371], ["Sb", "4c", 0.2397, 0.25, 0.8551]], "relaxed_in": "r²SCAN", "before_relaxation": {"source": "a guess, made by putting other elements into a known structure and scaling its cell", "space_group": "Pnma", "cell": {"a": 7.153, "b": 3.781, "c": 8.467}, "sites": [["Sc", "4c", 0.0427, 0.25, 0.1653], ["V", "4c", 0.1241, 0.25, 0.5534], ["Sb", "4c", 0.2603, 0.25, 0.8612]]}}, "notes_on_the_results": {"notes": ["The formation energy is relative to hcp Sc (ferromagnetic in r²SCAN, unlike the real metal; the moments lower that metal by about 40 meV per Sc atom), bcc V and rhombohedral Sb.", "Only some starts reach its moments, and DFT often gives such a metal moments that the real one lacks, so this one's may not be real."]}, "run_times": {"relaxation_and_ground_state": ["The learned potential PET-OMat, first guess at the structure, which DFT may not use (12 atoms): 12 s on 4 vCPUs (AMD EPYC).", "r²SCAN single point, 6 runs (12 atoms): from 14 s (192 k-points, light settings) to 26 s (360 k-points) on 4 vCPUs, summing to 2.0 min.", "r²SCAN single point, 28 runs (spin-polarised): from 7 s (12 atoms, 200 k-points, light settings) to 57 s (24 atoms, 90 k-points, light settings) on 16 vCPUs (AMD EPYC), summing to 11 min.", "r²SCAN relaxation, 11 runs: from 9 s (12 atoms, 168 k-points, 2 steps) to 60 s (12 atoms, 168 k-points, spin-polarised, 10 steps) on 16 vCPUs, summing to 5.8 min.", "r²SCAN single point with band energies (12 atoms, 360 k-points, bands at 186 k-points, spin-polarised): 48 s on 16 vCPUs (AMD EPYC).", "r²SCAN single point with density of states (12 atoms, 72 k-points, 576-point k-mesh for the density of states, spin-polarised): 34 s on 16 vCPUs (AMD EPYC).", "r²SCAN+SOC single point with density of states (12 atoms, 72 k-points, 576-point k-mesh for the density of states): 76 s on 16 vCPUs (AMD EPYC).", "Together these used 5.4 vCPU-hours."]}}